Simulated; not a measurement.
{"formula": "Cu3Al", "space_group": "P4/mmm", "property": "electric field gradients and quadrupole couplings", "method": {"name": "r²SCAN", "program": "dft", "known_error": "In our tests on 74 crystals, 83 quadrupole couplings of various elements lay typically 10% from the measured ones, and within 25% four times in five, though small ones can be far off."}, "notes": ["The gradients are for atoms at rest. Vzz is the tensor's principal value of largest size. A coupling is the size of eQVzz/h, for the isotope's tabulated quadrupole moment Q (Stone, IAEA, INDC(NDS)-0833, 2021). A site's number counts its element's sites in the structure's order."], "caution": "Some of these results are doubtful; see the notes after them.", "values": {"sites": {"Cu1": {"Vzz_1e21_V_per_m2": 1.33, "asymmetry": 0.0, "Vzz_axis": "along c (towards a neighbouring Al)", "isotope": "63Cu", "quadrupole_coupling_size_MHz": 7.06, "highest_NQR_line_MHz": 3.53}, "Cu2": {"Vzz_1e21_V_per_m2": -0.92, "asymmetry": 0.0, "Vzz_axis": "along c (towards a neighbouring Cu)", "isotope": "63Cu", "quadrupole_coupling_size_MHz": 4.9, "highest_NQR_line_MHz": 2.45}, "Al": {"Vzz_1e21_V_per_m2": -0.69, "asymmetry": 0.0, "isotope": "27Al", "quadrupole_coupling_size_MHz": 2.46, "highest_NQR_line_MHz": 0.738}}}, "structure": {"cell": {"a": 2.972, "c": 5.489}, "sites": [["Cu", "1a", 0, 0, 0], ["Cu", "2h", 0.5, 0.5, 0.2439], ["Al", "1b", 0, 0, 0.5]], "relaxed_in": "r²SCAN", "starting_structure": "a calculated one from the Alexandria database"}, "ground_state": {"method": "r²SCAN", "program": "dft", "energy_above_hull_meV_per_atom": 52, "magnetic_order": "none"}, "notes_on_the_results": {"notes": ["By Löwdin's projections, Cu1's d orbitals hold 9.78 electrons, and dxy + dx²−y² − (dxz + dyz)/2 − dz² is +0.03, with z along the axis of Vzz; Cu2's d orbitals hold 9.75 electrons, and dxy + dx²−y² − (dxz + dyz)/2 − dz² is −0.01, with z along the axis of Vzz. These counts move charge from anions to cations, so they compare only between sites with like neighbours, and to about 0.03 electron. A positive imbalance makes Vzz more positive, but uneven p orbitals, which aren't counted, often outweigh it.", "At Al, a coarser mesh of k-points may change the gradient by up to a quarter, or by 0.04 × 10²¹ V/m² where it is small.", "The remaining notes are on the crystal's structure and ground state.", "The crystal lies 52 meV per atom above another structure of this formula, one from the Materials Project in space group Pmmn."]}, "run_times": {"this_property": ["r²SCAN single point with electric field gradients (4 atoms, 20,412 k-points): 16 s on 16 vCPUs (AMD EPYC).", "r²SCAN single point with electric field gradients (4 atoms, 7,840 k-points): 26 s on 4 vCPUs (AMD EPYC).", "r²SCAN single point (4 atoms, 4,332 k-points): 19 s on 4 vCPUs (AMD EPYC).", "Together these used 7.3 vCPU-minutes."]}}